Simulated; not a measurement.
{"material": "amorphous Si₀.₇Hf₀.₃O₁.₇₁N₀.₁₉ on AlGaAs₂", "family": "amorphous insulators on silicon, germanium and other cubic channels", "design": {"channel": "AlGaAs2", "host": "Si", "guest": "Hf", "share": 0.3, "nitrogen": 0.1}, "what": "one periodic stack of amorphous Si₀.₇Hf₀.₃O₁.₇₁N₀.₁₉ and AlGaAs₂(001), with two interfaces", "formula": "Al24Ga24Hf15As40N10O97Si35", "method": "A stack is periodic, with two abrupt interfaces on AlGaAs₂(001), and has no native oxide, interlayer, hydrogen or fixed charge. Both of the channel's faces end in Al and Ga. The insulator has just enough extra anions to take the electrons of the faces' cut bonds. The channel is an unstrained, ordered cell of eight atoms, and not a random alloy. The insulator was melted and quenched between the faces by the learned potential PET-MAD, with every mass set to 25 u, under restraints that keep the channel whole, its back bonds free of anions, the anions apart and the film unpolarised. Then r²SCAN relaxed it for up to about eight steps at one k-point, with the channel's inner planes held, and lined up the two sides by the potentials at their atoms. The insulator's edges are medians over 6 cells of the glass alone, which PET-MAD quenched and r²SCAN relaxed. They are from PBE0 with 1/ε∞ of exact exchange, in one snapshot of PET-MAD's zero-point and 300 K vibrations. The channel's edges are HSE06's at r²SCAN's lattice, with the valence edge raised as spin–orbit coupling raises r²SCAN's. The code is our DFT code, but for the channel's lattice and spin–orbit shift and the glass's ε∞, which are VASP's.", "check_against_measurements": {"summary": "This method failed its check, against internal photoemission from one group on 12 channels and photoemission from seven groups on silicon. Between channels, a change in the insulator's conduction edge over the channel's valence edge was 0.68 eV off (root mean square), where 0.5 was allowed and predicting no change gives 0.70. A change of insulator was 0.69 eV off for electrons, against 0.64, and 0.87 for holes, against 0.92. Without silica, both were about twice as far off as predicting no change. Against internal photoemission, the conduction edges of insulators other than silica lay 0.5 eV too low on silicon, on average, and 0.5 eV too high on germanium. Barriers for holes were 0.7 eV too high on average, and Al₂O₃'s and HfO₂'s on silicon 0.9 to 2.3 eV too high. Nine of the alloy channels weren't compared, SiGe among them. The channel's gap, which the barrier for electrons subtracts, is unchecked, as are the density, the permittivity and the bonds.", "properties": {}}, "caveats": ["The potential feels no long-range field, and it sets where the ions near the interface end up, and so the interface's dipole. Melting eight pairs again in r²SCAN moved their mean barriers by up to 0.7 eV, and the standard errors leave that out.", "A stack has a gap if r²SCAN gives it over 0.3 eV at its one k-point. The others are averaged in, and the mean is unsound if they are the majority.", "By our own rule, a cell is partly crystallised if its cations' strongest Bragg peak is over half a perfect crystal's. Glassy ones have 0.15 to 0.4 of it, and some lie between.", "The hybrid's gaps of these glasses can miss those of real films by about 2 eV either way. Silica's is 9.9 eV against a measured 8.9 (Afanas'ev and Stesmans, 2000)."], "this_stack": {"electron_barrier_ev": 2.08, "hole_barrier_ev": 3.774, "r2scan_gap_at_one_k_point_ev": 1.417}, "mean_of_all_stacks": {"electron_barrier_ev": 2.108, "hole_barrier_ev": 3.747, "percent_with_a_gap": 100.0}, "partly_crystallised": false, "strongest_bragg_peak_of_the_cations": 0.165, "mean_atom_of_the_channel_faces": {"bonds_to_insulator_anions": 1.875, "bonds_to_insulator_cations": 0.188, "bonds_along_the_face": 0.0, "share_with_under_four_bonds": 0.188}, "largest_force_left_ev_angstrom": 0.097, "quench_ps": 13.8, "structure_from_learned_potential": {"lattice_angstrom": [[11.347, 0.0, 0.0], [0.0, 11.347, 0.0], [0.0, 0.0, 33.774]], "sites_fractional": [["Al", 0.0323, 0.0149, 0.4239], ["Ga", 0.2353, 0.2147, 0.4143], ["Al", 0.9976, 0.52, 0.4181], ["Ga", 0.1991, 0.7223, 0.4077], ["Al", 0.5043, 0.9809, 0.4304], ["Ga", 0.7983, 0.2965, 0.4235], ["Al", 0.5333, 0.5177, 0.4228], ["Ga", 0.7633, 0.7335, 0.4091], ["As", 0.1291, 0.3797, 0.3804], ["As", 0.3834, 0.1014, 0.3785], ["As", 0.1207, 0.8854, 0.3724], ["As", 0.3759, 0.6209, 0.3821], ["As", 0.6277, 0.3703, 0.3808], ["As", 0.8834, 0.1296, 0.3838], ["As", 0.6331, 0.8811, 0.3802], ["As", 0.8836, 0.6174, 0.3671], ["Al", 0.0021, 0.2536, 0.3384], ["Ga", 0.2575, 0.0018, 0.3335], ["Al", 0.002, 0.7538, 0.3319], ["Ga", 0.251, 0.4952, 0.3365], ["Al", 0.4987, 0.2433, 0.3388], ["Ga", 0.7558, 0.0092, 0.3385], ["Al", 0.5016, 0.7552, 0.3381], ["Ga", 0.7425, 0.4918, 0.3341], ["As", 0.1246, 0.125, 0.294], ["As", 0.3754, 0.375, 0.294], ["As", 0.1246, 0.625, 0.294], ["As", 0.3754, 0.875, 0.294], ["As", 0.6246, 0.125, 0.294], ["As", 0.8754, 0.375, 0.294], ["As", 0.6246, 0.625, 0.294], ["As", 0.8754, 0.875, 0.294], ["Al", 0.0, 0.0, 0.252], ["Ga", 0.25, 0.25, 0.252], ["Al", 0.0, 0.5, 0.252], ["Ga", 0.25, 0.75, 0.252], ["Al", 0.5, 0.0, 0.252], ["Ga", 0.75, 0.25, 0.252], ["Al", 0.5, 0.5, 0.252], ["Ga", 0.75, 0.75, 0.252], ["As", 0.1246, 0.375, 0.21], ["As", 0.3754, 0.125, 0.21], ["As", 0.1246, 0.875, 0.21], ["As", 0.3754, 0.625, 0.21], ["As", 0.6246, 0.375, 0.21], ["As", 0.8754, 0.125, 0.21], ["As", 0.6246, 0.875, 0.21], ["As", 0.8754, 0.625, 0.21], ["Al", 0.0, 0.25, 0.168], ["Ga", 0.25, 0.0, 0.168], ["Al", 0.0, 0.75, 0.168], ["Ga", 0.25, 0.5, 0.168], ["Al", 0.5, 0.25, 0.168], ["Ga", 0.75, 0.0, 0.168], ["Al", 0.5, 0.75, 0.168], ["Ga", 0.75, 0.5, 0.168], ["As", 0.1246, 0.125, 0.126], ["As", 0.3754, 0.375, 0.126], ["As", 0.1246, 0.625, 0.126], ["As", 0.3754, 0.875, 0.126], ["As", 0.6246, 0.125, 0.126], ["As", 0.8754, 0.375, 0.126], ["As", 0.6246, 0.625, 0.126], ["As", 0.8754, 0.875, 0.126], ["Al", 0.0112, 0.9917, 0.0838], ["Ga", 0.2545, 0.2501, 0.0806], ["Al", 0.012, 0.4923, 0.0829], ["Ga", 0.2438, 0.7518, 0.0826], ["Al", 0.506, 0.9962, 0.0838], ["Ga", 0.7496, 0.2499, 0.0866], ["Al", 0.4914, 0.5074, 0.0842], ["Ga", 0.7441, 0.755, 0.0833], ["As", 0.1172, 0.3578, 0.0363], ["As", 0.3995, 0.1283, 0.0417], ["As", 0.1236, 0.8665, 0.0361], ["As", 0.363, 0.6247, 0.0391], ["As", 0.6219, 0.3794, 0.0462], ["As", 0.8945, 0.138, 0.0503], ["As", 0.6255, 0.88, 0.0367], ["As", 0.8847, 0.6335, 0.0461], ["Al", 0.9477, 0.2443, 0.9874], ["Ga", 0.2709, 0.9981, 0.0045], ["Al", 0.9435, 0.7664, 0.9928], ["Ga", 0.2192, 0.503, 0.9961], ["Al", 0.5261, 0.2595, 0.9965], ["Ga", 0.7939, 0.0103, 0.0067], ["Al", 0.4644, 0.7749, 0.9991], ["Ga", 0.7892, 0.4702, 0.0169], ["O", 0.8207, 0.0696, 0.5805], ["O", 0.5842, 0.2625, 0.8514], ["O", 0.9613, 0.9837, 0.7792], ["O", 0.4113, 0.3201, 0.9704], ["O", 0.5177, 0.5212, 0.7047], ["Hf", 0.0094, 0.4147, 0.5754], ["O", 0.2143, 0.3645, 0.7924], ["N", 0.931, 0.7768, 0.8051], ["O", 0.045, 0.0096, 0.5597], ["O", 0.2835, 0.156, 0.7182], ["O", 0.6296, 0.0825, 0.534], ["O", 0.6772, 0.5154, 0.5807], ["O", 0.5667, 0.829, 0.8135], ["Si", 0.6685, 0.8377, 0.6634], ["N", 0.7038, 0.1115, 0.8967], ["O", 0.9336, 0.3902, 0.5244], ["Si", 0.2821, 0.13, 0.6713], ["O", 0.4426, 0.4005, 0.8991], ["O", 0.3194, 0.7833, 0.6811], ["O", 0.9807, 0.2826, 0.7803], ["O", 0.7593, 0.2864, 0.478], ["O", 0.4165, 0.9702, 0.599], ["Si", 0.6709, 0.2629, 0.8136], ["O", 0.1571, 0.8787, 0.8352], ["Si", 0.3481, 0.3245, 0.7885], ["O", 0.3501, 0.1787, 0.7908], ["O", 0.5326, 0.0418, 0.8452], ["O", 0.9427, 0.1394, 0.8784], ["O", 0.5403, 0.0906, 0.4628], ["Si", 0.3808, 0.8102, 0.9308], ["O", 0.3701, 0.3831, 0.6678], ["O", 0.9104, 0.6889, 0.9501], ["O", 0.4751, 0.8416, 0.5376], ["O", 0.7961, 0.9078, 0.6603], ["O", 0.1327, 0.1166, 0.4386], ["Si", 0.9354, 0.9962, 0.5905], ["Hf", 0.8991, 0.2223, 0.7346], ["N", 0.49, 0.2769, 0.5143], ["O", 0.7958, 0.2066, 0.8278], ["O", 0.1433, 0.8196, 0.6298], ["O", 0.1879, 0.1106, 0.9769], ["O", 0.9325, 0.8532, 0.5921], ["Si", 0.0422, 0.2, 0.6454], ["Si", 0.9761, 0.7608, 0.4677], ["Si", 0.3839, 0.9408, 0.5533], ["O", 0.379, 0.8958, 0.9735], ["O", 0.2554, 0.2682, 0.9182], ["Hf", 0.5797, 0.0022, 0.7909], ["O", 0.8392, 0.136, 0.9656], ["O", 0.5593, 0.9315, 0.659], ["O", 0.6148, 0.7057, 0.5018], ["O", 0.191, 0.736, 0.7525], ["O", 0.7338, 0.898, 0.7722], ["O", 0.9427, 0.5618, 0.5935], ["O", 0.9875, 0.2737, 0.6099], ["O", 0.065, 0.6621, 0.4397], ["O", 0.4871, 0.5967, 0.8613], ["N", 0.032, 0.3774, 0.8695], ["O", 0.8501, 0.0656, 0.7127], ["Hf", 0.5779, 0.3901, 0.5583], ["Si", 0.2239, 0.714, 0.6548], ["O", 0.8827, 0.8995, 0.9859], ["O", 0.4822, 0.4741, 0.4711], ["Si", 0.8142, 0.1031, 0.8609], ["O", 0.2538, 0.8823, 0.5519], ["O", 0.7172, 0.5683, 0.7496], ["O", 0.7779, 0.5236, 0.6611], ["O", 0.9596, 0.8567, 0.9], ["O", 0.6296, 0.1709, 0.7798], ["Si", 0.1626, 0.6066, 0.7289], ["Hf", 0.5822, 0.7413, 0.8641], ["O", 0.0023, 0.2403, 0.6885], ["Si", 0.3959, 0.455, 0.7113], ["O", 0.0704, 0.5285, 0.7521], ["N", 0.4449, 0.9847, 0.7514], ["O", 0.4633, 0.1697, 0.9096], ["O", 0.9912, 0.8934, 0.4518], ["O", 0.3814, 0.6747, 0.4921], ["O", 0.2272, 0.9967, 0.6681], ["O", 0.2881, 0.5414, 0.7214], ["O", 0.932, 0.6408, 0.8773], ["O", 0.1827, 0.4278, 0.5787], ["Si", 0.3992, 0.3438, 0.4819], ["O", 0.4007, 0.0568, 0.5259], ["Si", 0.5034, 0.0321, 0.6306], ["Hf", 0.1125, 0.5233, 0.8908], ["Hf", 0.0577, 0.4201, 0.8019], ["O", 0.6132, 0.1008, 0.6113], ["O", 0.4183, 0.3999, 0.8217], ["Hf", 0.6793, 0.4488, 0.6998], ["N", 0.8992, 0.4249, 0.4431], ["O", 0.2823, 0.6277, 0.6232], ["O", 0.0376, 0.2413, 0.9393], ["Si", 0.8737, 0.743, 0.9075], ["Si", 0.7425, 0.5274, 0.7953], ["O", 0.4651, 0.8414, 0.8941], ["O", 0.1863, 0.2041, 0.6452], ["N", 0.8335, 0.7175, 0.4623], ["N", 0.434, 0.5194, 0.554], ["Si", 0.9605, 0.2754, 0.8958], ["O", 0.355, 0.2777, 0.4444], ["Si", 0.3959, 0.2908, 0.924], ["O", 0.4471, 0.7022, 0.9536], ["O", 0.6836, 0.6403, 0.8168], ["O", 0.4676, 0.3407, 0.6044], ["O", 0.6573, 0.778, 0.7062], ["Si", 0.5646, 0.1418, 0.877], ["O", 0.7028, 0.2726, 0.5708], ["O", 0.8804, 0.3794, 0.9885], ["Si", 0.9509, 0.6487, 0.8286], ["O", 0.6893, 0.3994, 0.8022], ["O", 0.0838, 0.5948, 0.8302], ["Si", 0.4888, 0.7741, 0.4962], ["Si", 0.8548, 0.9063, 0.799], ["Hf", 0.6325, 0.7333, 0.7625], ["O", 0.829, 0.3051, 0.9139], ["O", 0.8823, 0.5317, 0.8084], ["Si", 0.7466, 0.2014, 0.9352], ["Hf", 0.0928, 0.8665, 0.7833], ["Si", 0.4051, 0.481, 0.8616], ["O", 0.6799, 0.7458, 0.6275], ["O", 0.2943, 0.4373, 0.4978], ["Hf", 0.3316, 0.4751, 0.6001], ["N", 0.4217, 0.1451, 0.653], ["O", 0.5976, 0.3154, 0.6701], ["Hf", 0.3514, 0.8292, 0.7362], ["Hf", 0.7796, 0.6083, 0.6121], ["O", 0.2424, 0.8058, 0.9179], ["O", 0.2685, 0.5147, 0.8688], ["O", 0.6518, 0.6132, 0.4343], ["O", 0.7471, 0.5126, 0.5011], ["Si", 0.5165, 0.1286, 0.5079], ["O", 0.2265, 0.9715, 0.7606], ["N", 0.9949, 0.0409, 0.6393], ["Si", 0.7179, 0.6354, 0.4784], ["O", 0.4626, 0.7174, 0.7552], ["O", 0.4724, 0.8542, 0.4576], ["O", 0.0313, 0.7559, 0.5123], ["Si", 0.4747, 0.2882, 0.6502], ["O", 0.4073, 0.3574, 0.7459], ["Hf", 0.0879, 0.8401, 0.5593], ["Si", 0.1051, 0.9353, 0.6569], ["Si", 0.8397, 0.4015, 0.4883], ["O", 0.018, 0.8999, 0.6941], ["Si", 0.8993, 0.979, 0.6807], ["Si", 0.1675, 0.1676, 0.9345], ["Si", 0.694, 0.1324, 0.5731], ["Hf", 0.1235, 0.9033, 0.8904], ["O", 0.1278, 0.65, 0.6837], ["O", 0.1598, 0.0655, 0.902], ["O", 0.7777, 0.334, 0.7276], ["O", 0.7368, 0.7555, 0.895], ["O", 0.8087, 0.9756, 0.8389], ["O", 0.6371, 0.2387, 0.9621], ["Si", 0.3899, 0.5414, 0.5078], ["O", 0.1572, 0.5283, 0.9477], ["Si", 0.3286, 0.0788, 0.7566]]}, "structure_after_r2scan": {"lattice_angstrom": [[11.347, 0.0, 0.0], [0.0, 11.347, 0.0], [0.0, 0.0, 33.774]], "sites_fractional": [["Al", 0.025, 0.0106, 0.4236], ["Ga", 0.225, 0.2134, 0.4144], ["Al", 0.9882, 0.5209, 0.4199], ["Ga", 0.1954, 0.7211, 0.4105], ["Al", 0.4964, 0.9885, 0.4302], ["Ga", 0.7907, 0.2942, 0.4238], ["Al", 0.5239, 0.5187, 0.4218], ["Ga", 0.7557, 0.7357, 0.4104], ["As", 0.1224, 0.3812, 0.3816], ["As", 0.3777, 0.1051, 0.3787], ["As", 0.1195, 0.8821, 0.3734], ["As", 0.3697, 0.6216, 0.3818], ["As", 0.6231, 0.3698, 0.3814], ["As", 0.8787, 0.1298, 0.3842], ["As", 0.629, 0.8843, 0.3815], ["As", 0.8774, 0.6204, 0.3686], ["Al", 0.9993, 0.2526, 0.3385], ["Ga", 0.2554, 0.9994, 0.3337], ["Al", 0.0001, 0.7517, 0.3324], ["Ga", 0.2472, 0.4936, 0.3366], ["Al", 0.4967, 0.2434, 0.3384], ["Ga", 0.7545, 0.0078, 0.3383], ["Al", 0.5004, 0.7557, 0.3384], ["Ga", 0.7407, 0.4907, 0.3347], ["As", 0.1246, 0.125, 0.294], ["As", 0.3754, 0.375, 0.294], ["As", 0.1246, 0.625, 0.294], ["As", 0.3754, 0.875, 0.294], ["As", 0.6246, 0.125, 0.294], ["As", 0.8754, 0.375, 0.294], ["As", 0.6246, 0.625, 0.294], ["As", 0.8754, 0.875, 0.294], ["Al", 0.0, 0.0, 0.252], ["Ga", 0.25, 0.25, 0.252], ["Al", 0.0, 0.5, 0.252], ["Ga", 0.25, 0.75, 0.252], ["Al", 0.5, 0.0, 0.252], ["Ga", 0.75, 0.25, 0.252], ["Al", 0.5, 0.5, 0.252], ["Ga", 0.75, 0.75, 0.252], ["As", 0.1246, 0.375, 0.21], ["As", 0.3754, 0.125, 0.21], ["As", 0.1246, 0.875, 0.21], ["As", 0.3754, 0.625, 0.21], ["As", 0.6246, 0.375, 0.21], ["As", 0.8754, 0.125, 0.21], ["As", 0.6246, 0.875, 0.21], ["As", 0.8754, 0.625, 0.21], ["Al", 0.0, 0.25, 0.168], ["Ga", 0.25, 0.0, 0.168], ["Al", 0.0, 0.75, 0.168], ["Ga", 0.25, 0.5, 0.168], ["Al", 0.5, 0.25, 0.168], ["Ga", 0.75, 0.0, 0.168], ["Al", 0.5, 0.75, 0.168], ["Ga", 0.75, 0.5, 0.168], ["As", 0.1246, 0.125, 0.126], ["As", 0.3754, 0.375, 0.126], ["As", 0.1246, 0.625, 0.126], ["As", 0.3754, 0.875, 0.126], ["As", 0.6246, 0.125, 0.126], ["As", 0.8754, 0.375, 0.126], ["As", 0.6246, 0.625, 0.126], ["As", 0.8754, 0.875, 0.126], ["Al", 0.0095, 0.9922, 0.0838], ["Ga", 0.2522, 0.2513, 0.0812], ["Al", 0.0103, 0.4925, 0.0827], ["Ga", 0.2436, 0.7512, 0.0826], ["Al", 0.5042, 0.9971, 0.0834], ["Ga", 0.7482, 0.2512, 0.0868], ["Al", 0.4902, 0.5083, 0.0844], ["Ga", 0.7433, 0.7551, 0.0836], ["As", 0.1125, 0.3544, 0.036], ["As", 0.3942, 0.1301, 0.0415], ["As", 0.1195, 0.8651, 0.036], ["As", 0.3599, 0.6218, 0.0385], ["As", 0.6184, 0.379, 0.0466], ["As", 0.8901, 0.1369, 0.05], ["As", 0.6215, 0.8771, 0.036], ["As", 0.8824, 0.6334, 0.0459], ["Al", 0.937, 0.2423, 0.9877], ["Ga", 0.2642, 0.9996, 0.0054], ["Al", 0.9399, 0.7678, 0.9934], ["Ga", 0.214, 0.5006, 0.9962], ["Al", 0.5165, 0.2642, 0.9973], ["Ga", 0.7865, 0.0083, 0.007], ["Al", 0.4579, 0.7735, 0.999], ["Ga", 0.7833, 0.472, 0.0167], ["O", 0.8039, 0.0843, 0.5805], ["O", 0.5692, 0.2733, 0.8521], ["O", 0.9463, 0.9914, 0.78], ["O", 0.402, 0.3285, 0.9716], ["O", 0.4996, 0.5343, 0.7058], ["Hf", 0.9921, 0.4303, 0.5757], ["O", 0.1968, 0.3734, 0.7923], ["N", 0.9137, 0.7852, 0.8058], ["O", 0.028, 0.0205, 0.5605], ["O", 0.2666, 0.164, 0.7181], ["O", 0.6115, 0.0934, 0.5353], ["O", 0.6604, 0.5343, 0.5812], ["O", 0.5542, 0.8391, 0.815], ["Si", 0.6485, 0.8542, 0.6644], ["N", 0.6899, 0.1205, 0.8965], ["O", 0.9157, 0.4009, 0.5255], ["Si", 0.265, 0.1433, 0.6708], ["O", 0.4248, 0.4102, 0.9], ["O", 0.2989, 0.7955, 0.682], ["O", 0.9624, 0.2962, 0.781], ["O", 0.7492, 0.2838, 0.4784], ["O", 0.4043, 0.9825, 0.5982], ["Si", 0.6533, 0.2726, 0.8137], ["O", 0.1447, 0.8829, 0.8362], ["Si", 0.331, 0.3349, 0.7888], ["O", 0.3323, 0.1889, 0.7908], ["O", 0.5145, 0.054, 0.8456], ["O", 0.9288, 0.1486, 0.8771], ["O", 0.5278, 0.0982, 0.4633], ["Si", 0.3724, 0.8143, 0.9317], ["O", 0.3533, 0.3965, 0.6679], ["O", 0.9024, 0.6914, 0.9503], ["O", 0.4573, 0.8495, 0.5368], ["O", 0.7755, 0.9259, 0.6624], ["O", 0.1258, 0.1119, 0.4386], ["Si", 0.9172, 0.0091, 0.5908], ["Hf", 0.8821, 0.2392, 0.7349], ["N", 0.4743, 0.2871, 0.5147], ["O", 0.7785, 0.2153, 0.8272], ["O", 0.1238, 0.8311, 0.6303], ["O", 0.1785, 0.1064, 0.9757], ["O", 0.9135, 0.8663, 0.5933], ["Si", 0.0246, 0.2155, 0.6458], ["Si", 0.9645, 0.7599, 0.4692], ["Si", 0.3683, 0.9506, 0.5529], ["O", 0.3728, 0.8961, 0.9747], ["O", 0.2428, 0.2742, 0.9203], ["Hf", 0.563, 0.012, 0.792], ["O", 0.8273, 0.1369, 0.9655], ["O", 0.5395, 0.9483, 0.66], ["O", 0.5971, 0.7078, 0.5014], ["O", 0.1725, 0.7451, 0.753], ["O", 0.7185, 0.9076, 0.7721], ["O", 0.9255, 0.5775, 0.5937], ["O", 0.9701, 0.2905, 0.6105], ["O", 0.0548, 0.6612, 0.4422], ["O", 0.4713, 0.6055, 0.8618], ["N", 0.0192, 0.3869, 0.8708], ["O", 0.837, 0.081, 0.7143], ["Hf", 0.5658, 0.4078, 0.5565], ["Si", 0.2047, 0.7256, 0.6552], ["O", 0.8791, 0.901, 0.9856], ["O", 0.4664, 0.4808, 0.4704], ["Si", 0.7992, 0.1132, 0.8605], ["O", 0.2369, 0.8941, 0.5531], ["O", 0.6997, 0.5807, 0.75], ["O", 0.758, 0.5436, 0.661], ["O", 0.9505, 0.8601, 0.8999], ["O", 0.6101, 0.181, 0.78], ["Si", 0.1435, 0.6167, 0.729], ["Hf", 0.5699, 0.7481, 0.8652], ["O", 0.9851, 0.2573, 0.6888], ["Si", 0.3779, 0.4666, 0.7116], ["O", 0.0516, 0.538, 0.7521], ["N", 0.4275, 0.9937, 0.7525], ["O", 0.4501, 0.1791, 0.9106], ["O", 0.9775, 0.8903, 0.4512], ["O", 0.3637, 0.6844, 0.4903], ["O", 0.2099, 0.0101, 0.6662], ["O", 0.2698, 0.553, 0.7214], ["O", 0.915, 0.6455, 0.8777], ["O", 0.1654, 0.4447, 0.5782], ["Si", 0.3828, 0.3514, 0.4819], ["O", 0.3837, 0.0657, 0.5251], ["Si", 0.4868, 0.0475, 0.6303], ["Hf", 0.0966, 0.5342, 0.8925], ["Hf", 0.0425, 0.431, 0.803], ["O", 0.598, 0.117, 0.6123], ["O", 0.4005, 0.4092, 0.8223], ["Hf", 0.6616, 0.4643, 0.6993], ["N", 0.8862, 0.4266, 0.4439], ["O", 0.2633, 0.64, 0.6234], ["O", 0.026, 0.2417, 0.9393], ["Si", 0.862, 0.7486, 0.9087], ["Si", 0.7255, 0.5368, 0.7954], ["O", 0.4563, 0.8503, 0.8952], ["O", 0.1685, 0.2195, 0.6457], ["N", 0.8216, 0.7144, 0.4646], ["N", 0.417, 0.5321, 0.5526], ["Si", 0.9487, 0.2817, 0.8966], ["O", 0.3394, 0.2795, 0.4457], ["Si", 0.3828, 0.2996, 0.9255], ["O", 0.439, 0.7037, 0.9529], ["O", 0.6674, 0.6487, 0.8176], ["O", 0.4531, 0.3584, 0.6037], ["O", 0.6349, 0.7922, 0.7069], ["Si", 0.5505, 0.1523, 0.8777], ["O", 0.6854, 0.2875, 0.5705], ["O", 0.874, 0.379, 0.989], ["Si", 0.934, 0.6569, 0.8292], ["O", 0.6714, 0.4089, 0.8016], ["O", 0.0674, 0.6044, 0.8303], ["Si", 0.4737, 0.7812, 0.4955], ["Si", 0.8387, 0.915, 0.7994], ["Hf", 0.6156, 0.7446, 0.7633], ["O", 0.8179, 0.3101, 0.9151], ["O", 0.8651, 0.5404, 0.8085], ["Si", 0.7354, 0.2056, 0.936], ["Hf", 0.0774, 0.8751, 0.7847], ["Si", 0.3878, 0.4905, 0.8625], ["O", 0.6614, 0.7644, 0.6281], ["O", 0.2776, 0.4471, 0.4964], ["Hf", 0.3159, 0.4897, 0.5989], ["N", 0.4038, 0.1608, 0.6519], ["O", 0.5809, 0.3316, 0.6694], ["Hf", 0.333, 0.838, 0.7373], ["Hf", 0.7628, 0.6286, 0.6121], ["O", 0.2337, 0.811, 0.9185], ["O", 0.2513, 0.5264, 0.8689], ["O", 0.6408, 0.6153, 0.4341], ["O", 0.7221, 0.5085, 0.5011], ["Si", 0.5003, 0.1386, 0.508], ["O", 0.2088, 0.9815, 0.7613], ["N", 0.9767, 0.0564, 0.6398], ["Si", 0.7017, 0.6356, 0.4788], ["O", 0.445, 0.7289, 0.7569], ["O", 0.4625, 0.8614, 0.4569], ["O", 0.0185, 0.7622, 0.5142], ["Si", 0.458, 0.3043, 0.6492], ["O", 0.389, 0.3686, 0.7461], ["Hf", 0.0714, 0.8509, 0.5607], ["Si", 0.0867, 0.9488, 0.6567], ["Si", 0.8239, 0.4024, 0.4885], ["O", 0.0003, 0.9133, 0.6939], ["Si", 0.882, 0.9942, 0.6817], ["Si", 0.1566, 0.17, 0.9346], ["Si", 0.6766, 0.1469, 0.5734], ["Hf", 0.1142, 0.9086, 0.8915], ["O", 0.1082, 0.6613, 0.6839], ["O", 0.1482, 0.073, 0.9001], ["O", 0.7617, 0.351, 0.727], ["O", 0.7245, 0.7627, 0.8965], ["O", 0.7916, 0.9853, 0.8389], ["O", 0.6262, 0.2439, 0.9625], ["Si", 0.3731, 0.5512, 0.506], ["O", 0.1474, 0.5322, 0.9485], ["Si", 0.3114, 0.0883, 0.7568]]}, "definitions": "The barrier for holes is the channel's valence edge less the insulator's, and that for electrons is the insulator's conduction edge less the channel's. By our own rule, the glass's valence edge passes over one filled level for every 20 anions, which in oxides usually puts it 0.2 to 0.7 eV under the highest, and with nitrogen can put it further. Its conduction edge passes over up to as many empty levels that are spread over fewer than ten atoms.", "run_times": ["r²SCAN and HSE06 on the channel's crystal in our DFT code (8 atoms): 41 s on 16 vCPUs (AMD EPYC).", "melt, quench and vibrations of the glass with PET-MAD, 6 runs (116 atoms): 943 to 2,788 s each on 4 vCPUs (AMD EPYC, Intel Xeon).", "r²SCAN relaxation of the glass in our DFT code, 6 runs (116 atoms): 164 to 532 s each on 16 vCPUs (AMD EPYC, Intel Xeon).", "levels of the glass in our DFT code, once with HSE06 and twice with dielectric-dependent PBE0, 6 runs (116 atoms): 365 to 622 s each on 16 vCPUs (AMD EPYC, Intel Xeon).", "melt and quench of the insulator on the channel with PET-MAD, 10 runs (245 atoms): 587 to 1,393 s each on 16 vCPUs (AMD EPYC, Intel Xeon).", "r²SCAN relaxation of the stack in our DFT code, 10 runs (245 atoms): 285 to 604 s each on 16 vCPUs (Intel Xeon)."]}